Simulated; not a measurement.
{"formula": "Y2ScAg", "space_group": "P4/mmm", "property": "a calculation that gave no result", "of": {"calculation": "magnetocrystalline anisotropy", "settings": {"functional": "r2SCAN", "self-consistent": false}}, "method": {"name": "magnetocrystalline anisotropy, for the crystal as relaxed in r²SCAN", "program": "dft"}, "notes": ["The remaining notes are on the crystal's structure and ground state.", "r²SCAN can give a metal moments that are too large, or that the real one lacks, and can choose the wrong order."], "structure": {"cell": {"a": 3.565, "c": 8.446}, "sites": [["Y", "2g", 0, 0, 0.2805], ["Sc", "1c", 0.5, 0.5, 0], ["Ag", "1d", 0.5, 0.5, 0.5]], "relaxed_in": "r²SCAN", "starting_structure": "a calculated one from the Alexandria database"}, "ground_state": {"method": "r²SCAN", "program": "dft", "energy_above_hull_meV_per_atom": 58, "magnetic_order": "ferromagnetic"}, "notes_on_the_results": {"notes": ["The anisotropy is not settled, since the spins' response to spin–orbit coupling could not be solved."]}, "run_times": {"this_calculation": ["r²SCAN single point with force-theorem magnetic anisotropy, stopped by an error (4 atoms, 432 k-points, spin-polarised): 26 s on 16 vCPUs (Intel Xeon)."]}}